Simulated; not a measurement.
{"formula": "Re", "space_group": "P6_3/mmc", "property": "Bader charges", "method": {"name": "r²SCAN, with Bader's analysis of the density", "program": "our DFT code", "known_error": "In our tests on over 100 crystals, our DFT code's and VASP's mean charges of an element differed by 0.01 e in the median, and by about 0.3 e at most, in perchlorates, where our DFT code's match a calculation with all the electrons."}, "notes": ["A Bader charge is not an oxidation state: in a salt it's usually smaller, and in an alloy it also counts how the atoms share the space.", "Our own script averages the atoms' charges, and gives any maximum of the density on a bond between two like atoms of a non-metal or metalloid to those atoms.", "Electrons between the atoms, as in an electride, count as an atom's unless the density has a maximum there.", "The values leave out spin–orbit coupling."], "caution": "The crystal's structure or ground state is in some doubt; see the notes after the results.", "structure": {"cell": {"a": 2.758, "c": 4.462}, "sites": [["Re", "2c", "1/3", "2/3", 0.25]], "relaxed_in": "r²SCAN", "starting_structure": "a measured one from the Crystallography Open Database"}, "values": {"mean_charges_e": {"Re": 0.0}, "mean_basin_volumes_Å3": {"Re": 14.7}}, "ground_state": {"method": "r²SCAN", "program": "our DFT code", "energy_above_hull_meV_per_atom": 0, "magnetic_order": "none"}, "notes_on_the_results": {"notes": ["The remaining notes are on the crystal's structure and ground state.", "Learned potentials relaxed some other structures of this formula and put them higher, and DFT didn't calculate them, so one may still be lower."]}, "run_times": {"this_property": ["Our DFT code, r²SCAN single point with Bader charges (2 atoms, 8,640 k-points): 3 s on 4 vCPUs (AMD EPYC)."]}}